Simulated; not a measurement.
{"formula": "AgPb4O4Cl", "space_group": "P4/n", "property": "Bader charges", "method": {"name": "r²SCAN+rVV10, with Bader's analysis of the density", "program": "our DFT code", "known_error": "In our tests on over 100 crystals, our DFT code's and VASP's mean charges of an element differed by 0.01 e in the median, and by about 0.3 e at most, in perchlorates, where our DFT code's match a calculation with all the electrons."}, "notes": ["A Bader charge is not an oxidation state: in a salt it's usually smaller, and in an alloy it also counts how the atoms share the space.", "Our own script averages the atoms' charges, and gives any maximum of the density on a bond between two like atoms of a non-metal or metalloid to those atoms.", "The values leave out spin–orbit coupling.", "The remaining notes are on the crystal's structure and ground state.", "r²SCAN+rVV10 puts Cu's and Ag's filled d levels too high, so such a compound's gap is typically 0.8 to 1.5 eV too narrow, and can close.", "With spin–orbit coupling a gap in r²SCAN+rVV10 is usually too narrow, so it needn't be nearer the real one than the gap without."], "structure": {"origin_choice": 2, "cell": {"a": 8.156, "c": 6.251}, "sites": [["Ag", "2c", 0.25, 0.25, 0.0873], ["Pb", "8g", 0.063, 0.603, 0.2357], ["O", "8g", 0.0069, 0.8412, 0.081], ["Cl", "2c", 0.25, 0.25, 0.4943]], "relaxed_in": "r²SCAN+rVV10", "starting_structure": "a measured one from the Crystallography Open Database"}, "values": {"mean_charges_e": {"Ag": 0.57, "Pb": 1.25, "O": -1.21, "Cl": -0.72}, "mean_basin_volumes_Å3": {"Ag": 18.8, "Pb": 26.5, "O": 14.0, "Cl": 27.2}}, "ground_state": {"method": "r²SCAN+rVV10", "program": "our DFT code", "energy_above_hull_meV_per_atom": 11, "magnetic_order": "none"}, "run_times": {"this_property": ["Our DFT code, r²SCAN+rVV10 single point with Bader charges (20 atoms, 96 k-points): 13 s on 16 vCPUs (AMD EPYC)."]}}